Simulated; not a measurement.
{"formula": "AgGaS2", "space_group": "I-42d", "property": "the band gap in LAK, TASK, mTASK or HLE17, semilocal stand-ins for a hybrid", "method": {"name": "a meta-GGA made for gaps, starting from the crystal as relaxed in r²SCAN", "program": "VASP 6.6.1", "settings": {"functional": "LAK"}, "run_in": "LAK", "in_general": "Each meta-GGA is self-consistent on the ground state's structure and magnetic order, without spin–orbit coupling. In our tests against measured gaps, mean errors for s–p semiconductors and wide-gap insulators were: TASK +0.1 and −0.5 eV, mTASK +0.4 and +0.5, LAK −0.2 and −2.4, HLE17 −0.3 and −1.7, and r²SCAN −0.6 and −2.5. All were low for oxides with empty d shells, and TASK averaged −0.7 in oxides and fluorides. VASP gives the levels, and our own scripts find the band edges. Any check in GPAW calls Libxc through a wrapper of our own for LAK and HLE17, and makes some of its PAW files afresh."}, "structure": {"cell": {"a": 5.758, "c": 10.384}, "sites": [["Ag", "4a", 0, 0, 0], ["Ga", "4b", 0, 0, 0.5], ["S", "8d", 0.2894, 0.25, 0.125]], "relaxed_in": "r²SCAN", "starting_structure": "a measured one from the Crystallography Open Database"}, "values": {"band_gap_in_LAK_in_eV": 2.0, "excess_of_the_least_direct_gap_over_the_band_gap_in_LAK_in_eV": 0}, "notes_on_the_results": {"notes": ["Band gap in LAK, by VASP, on the structure that r²SCAN gave: 2.00 eV, direct, at Γ.", "Band gap in r²SCAN itself, by our DFT code in the ground state: 1.57 eV, direct, at Γ."]}, "run_times": {"this_calculation": ["VASP, LAK ground state and band-edge search (8 atoms, 75 k-points): 2.3 min on 16 vCPUs (AMD EPYC)."]}}